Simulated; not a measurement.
{"formula": "ThS", "space_group": "Fm-3m", "property": "relaxed structure and ground state", "method": {"name": "vdW-DF-cx", "program": "VASP 6.6.1", "in_general": "The crystal is relaxed with density functional theory in VASP, a plane-wave PAW code, using vdW-DF-cx, a nonlocal van der Waals functional, with spin. DFT starts from a learned potential's guess (PET-MAD or PET-OMat) where that lies near the starting structure, and from the starting structure too where the guess goes far. A few collinear magnetic orders are tried wherever a moment survives, and the relaxation keeps the starting symmetry unless such an order lowers it. All this is at 0 K, for perfectly ordered crystals, without zero-point energy, spin–orbit coupling or a Hubbard U. VASP gives the energies, forces and stresses, and our own optimiser moves the atoms and the cell, with the stress corrected for the finite cutoff."}, "notes": ["Thorium has no stable isotope, so this crystal is radioactive."], "values": {"volume_Å3_per_atom": 22.81, "density_g_per_cm3": 9.61, "formation_energy_eV_per_atom": -1.96, "band_gap_eV": 0.0, "magnetic_order": "none"}, "structure": {"cell": {"a": 5.672}, "sites": [["Th", "4a", 0, 0, 0], ["S", "4b", 0.5, 0.5, 0.5]], "relaxed_in": "vdW-DF-cx", "starting_structure": "a measured one from the Crystallography Open Database", "before_relaxation": {"space_group": "Fm-3m", "cell": {"a": 5.671}, "sites": [["Th", "4a", 0, 0, 0], ["S", "4b", 0.5, 0.5, 0.5]]}}, "measured": ["Measured at an unlisted temperature: a = 5.671 Å (Lovell et al., Journal of Nuclear Materials 39, 303, 1971; COD 1538652). The relaxed volume is 0.1% larger."], "notes_on_the_results": {"notes": ["Relaxed ThS: space group Fm-3m, 2 atoms in the primitive cell, 22.81 Å³ per atom, 9.61 g/cm³", "Neighbours: Th has 6 S at 2.84 Å and 12 Th at 4.01 Å [ThS₆ octahedron]. S has 6 Th at 2.84 Å.", "Formation energy: −1.960 eV per atom, from fcc Th (space group Fm-3m) and orthorhombic S₈ (space group Fddd).", "Magnetism: no moments. No lower state came from starting with parallel spins. The first, coarse run had moments, which died in the relaxation.", "Band gap (vdW-DF-cx): none, so it is a metal. The density of states at the Fermi level, averaged over about 0.1 eV, is 0.67 per eV per atom."]}, "run_times": {"this_calculation": ["VASP, vdW-DF-cx single point, 3 runs (2 atoms, light settings): from 11 s (5×5×5 k-mesh, spin-polarised) to 19 s (1,024 k-points) on 16 vCPUs, summing to 48 s.", "The learned potential PET-OMat, finite-difference Hessian to precondition DFT's relaxation, 3 runs (2 atoms): 9 s each on 4 vCPUs (Intel Xeon), summing to 27 s.", "VASP, vdW-DF-cx relaxation, 3 runs (2 atoms): from 44 s (13×13×13 k-mesh, 3 steps) to 1.9 min (1,024 k-points, spin-polarised, 4 steps) on 16 vCPUs, summing to 3.8 min.", "VASP, vdW-DF-cx single point with band energies (2 atoms, 1,024 k-points, bands at 96 k-points): 2.5 min on 16 vCPUs (AMD EPYC).", "Together these used 1.9 vCPU-hours."]}}